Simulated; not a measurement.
{"molecule": "Hf(NMe2)(OH)3", "what": "How (dimethylamido)trihydroxohafnium ionises, takes up an electron and breaks into ions, in the gas", "formula": "C2H9HfNO3", "ligands": {"NMe2": "dimethylamido", "OH": "hydroxo"}, "about": "Each species is calculated as one molecule in vacuum, in its lowest form found. Molecules are chosen to fill series, and some have never been made.", "series": ["The ions of M(NMe2)(OH)3, in the gas", "The ions of Hf(OH)3X, in the gas", "The ions of Hf(NMe2)X3, in the gas", "The ions of Hf(NMe2)₄₋ₙ(OH)ₙ, in the gas", "The ions of Hf(NMe2)(OH)ₙ, in the gas", "Ions by the loss of NMe2 from M(NMe2)(OH)3, in the gas", "Ions by the loss of X from Hf(OH)3X, in the gas", "Ions by the loss of NMe2 from Hf(NMe2)X3, in the gas", "Ions by the loss of NMe2 from Hf(NMe2)₄₋ₙ(OH)ₙ, in the gas", "Ions by the loss of NMe2 from Hf(NMe2)(OH)ₙ, in the gas", "Ions by the loss of OH from M(NMe2)(OH)3, in the gas", "Ions by the loss of OH from Hf(OH)3X, in the gas", "Ions by the loss of X from Hf(NMe2)X3, in the gas", "Ions by the loss of OH from Hf(NMe2)₄₋ₙ(OH)ₙ, in the gas", "Ions by the loss of OH from Hf(NMe2)(OH)ₙ, in the gas"], "method": {"program": "PySCF 2.15.1, with density fitting. Our own code converges most of its orbitals, by direct minimisation, moves the atoms, and does some of its sums in a faster order.", "structures": "Relaxed in ωB97X-D3(BJ) and def2-TZVP (def2-SVP on C and H past 12 atoms), with core potentials beyond Kr, and with diffuse s and p functions for an anion. Differences of its forces gave the harmonic vibrations. Hirshfeld's charges and spins rest on spherical, spin-restricted Hartree–Fock atoms in their ground configurations, with fractional fillings.", "search": "A neutral's shapes, conformers and spins were searched with the learned potential OrbMol-v2, and then with DFT. Each ion was relaxed in its likely spins, first in def2-SVP, from the neutral's structure, from forms that the potential proposed and, with up to 8 atoms, from stretched and bent ones. NMe2⁺ also started with a hydrogen moved on to the radical's N, O or S. An ion is given in the lowest form that any start reached, even if its bonds changed. Other isomers weren't searched for, and may lie lower.", "energies": "Differences of single points on those structures, with all electrons and scalar relativity (X2C), in x2c-TZVPPall with diffuse s, p and d functions (on H, x2c-TZVPall with a diffuse s). Each electronic state is the lowest found in ωB97X-D3(BJ), and the other methods start from it. Open shells are unrestricted, and so is a singlet where that was found to lower it. The main method is ωB97M-V, whose VV10 term is added after convergence, and B2GP-PLYP is a double hybrid. Each species has the spin that is lowest in ωB97M-V, unless all three other functionals put another lower. PBE0, and r²SCAN more so, tend to spread a hole or an extra electron too widely, which makes such ions too stable. An anion counts only if it holds its electron, in ωB97M-V and at its own structure, since the energy of one that doesn't depends on the basis.", "CCSD(T)": "On BHandHLYP's determinant of the same state, in x2c-QZVPPall with diffuse s to f functions (on H, x2c-TZVPPall with diffuse s and p). The empty orbitals are cut to the natural ones with fillings over about 10⁻⁴, and MP2 adds the rest. The valence is correlated, with the outer core of groups 1 to 12 and the filled d shell of groups 13 and 14. It isn't extrapolated to a complete basis.", "shared_terms": "Every method's value includes the same spin–orbit shift, from two-component X2C with Boettger's screening, in a split-valence basis, with 30% exact and 70% non-collinear Slater exchange, whose spin part is scaled where a transition metal's spin would otherwise change. In tests that scaling itself lowered a state by up to 0.14 eV (2% of an ionisation energy), and which states had it isn't recorded. The shift can also miss much of a degenerate level's lowering, which matters most in small radicals of heavy metals. Adiabatic values and thresholds are for 0 K, with the same unscaled zero-point energies. Vertical ones have none. An affinity is positive where the anion lies below the neutral.", "neutrals_whose_search_was_refined_in_PBE0-D3(BJ)_in_dft": ["Hf(NMe2)(OH)3", "Hf(OH)3", "NMe2", "Hf(NMe2)(OH)2", "OH"]}, "checks_against_measurements": ["On 24 measured vertical ionisation energies of transition metals' compounds (d⁰ and d¹⁰ halides and oxides, metallocenes and two carbonyls), ωB97M-V is off by a mean of 0.22 eV (2.3%), which passes the limit of 5% that was set beforehand, as do its trends. It had no case like this one, so this counts as unchecked.", "On 23 measured adiabatic ionisation energies of transition metals' compounds (small oxides, carbonyls, Cp compounds and three monofluorides), ωB97M-V is off by a mean of 0.22 eV (2.9%), which passes the limit of 5% that was set beforehand, as do its trends. It had no case like this one, so this counts as unchecked.", "On 16 measured thresholds of dissociative ionisation (of halomethanes, three hydrides and three carbonyls), ωB97M-V is off by a mean of 0.25 eV (2.1%), which passes the limit of 3% that was set beforehand, as do its trends. It had no case like this one, so this counts as unchecked.", "Vertical affinities and the other thresholds have no check of their own."], "check_of_the_search": "120 of these molecules, of up to 25 atoms, were drawn at random and calculated again from other starts, with twice the search. Of 63 main-group ones, 59 kept their ionisation energies and adiabatic affinity within 0.05 eV (about 0.5% of an ionisation energy), and in 1 a value changed by over 0.2 eV or only one search found the ion. Of 57 with a transition metal, 54 kept their ionisation energies and adiabatic affinity within 0.05 eV (about 0.5% of an ionisation energy), and in none a value changed by over 0.2 eV or only one search found the ion.", "check_in_a_second_code": "Psi4 1.11 repeated ωB97M-V's single points for 56 small molecules drawn at random, from its own first guess and with no search for the electronic state. Of 99 adiabatic ionisation energies and affinities, 88 agree within 0.02 eV (about 0.2% of an ionisation energy, or 1% of an affinity), and 9 differ by over 0.1 eV. In 8 of those Psi4's total energies are the higher, as they would be if it stopped in a higher state. The median difference is 0.3 meV. ", "ionisation": {"vertical_ionisation_energy": {"eV": {"ωB97M-V": 7.99, "PBE0-D3(BJ)": 7.85, "r²SCAN-D4": 7.73, "B2GP-PLYP-D3(BJ)": 8.01, "CCSD(T)": 8.11}, "agreement": "They agree on its sign, and span 0.38 eV (5% of ωB97M-V's).", "of_which_eV": {"spin–orbit": 0.0}}, "adiabatic_ionisation_energy": {"eV": {"ωB97M-V": 7.42, "PBE0-D3(BJ)": 7.3, "r²SCAN-D4": 7.22, "B2GP-PLYP-D3(BJ)": 7.44, "CCSD(T)": 7.51}, "agreement": "They agree on its sign, and span 0.29 eV (4% of ωB97M-V's).", "of_which_eV": {"zero-point": 0.03, "spin–orbit": 0.0}}, "the_ion's_relaxation_from_the_neutral's_structure_in_ωB97M-V_eV": -0.6, "the_orbital_that_is_emptied_in_ωB97M-V": {"percent_on": {"N 2p": 68, "H 1s": 18, "Hf 5d": 6}, "rms_radius_Å": 1.6, "without_that_electron_it_is_a": "doublet"}}, "attachment": {"notes": ["At the neutral's structure, Hf(NMe2)(OH)3⁻ isn't bound in these calculations, so no vertical affinity is given.", "No form of Hf(NMe2)(OH)3⁻ was found that holds its electron and lies less than 1 eV above Hf(NMe2)(OH)3, in ωB97X-D3(BJ) and without zero-point energy."]}, "breaking": {"a_threshold_is": "The least energy that an electron has to bring, for two parts at rest in their lowest forms. An ion can appear later than that, since no barrier or rate of breaking is calculated, and attachment happens only at the molecule's resonances, which aren't calculated either. A negative threshold means that the step gives out energy. To break a bond into neutrals or an ion pair, an electron usually has to excite the molecule first, which can take several eV more than the energy given. Only the breaks that are listed were calculated, and another, such as one within a ligand or the loss of H2 or HX, may need less.", "breaks": [{"parts": [{"species": "Hf(OH)3", "name": "trihydroxohafnium", "spins": {"Hf(OH)3": "doublet", "Hf(OH)3⁺": "singlet", "Hf(OH)3⁻": "singlet"}, "in_ωB97M-V_eV": {"adiabatic ionisation energy": 6.38, "adiabatic electron affinity": 0.44}}, {"species": "NMe2", "name": "dimethylaminyl radical", "spins": {"NMe2": "doublet", "NMe2⁺": "singlet", "NMe2⁻": "singlet"}, "in_ωB97M-V_eV": {"adiabatic ionisation energy, to NMe2⁺ (rearranged)": 5.76, "adiabatic electron affinity": 0.47}, "notes": ["NMe2⁺ has 1 stretched or broken C–H bond (1.97 Å) and 1 new N–H contact at a bonding distance (1.02 Å).", "In the search's def2-SVP, the lowest form with the neutral's bonds is a triplet 3.2 eV higher, which may not be a minimum."]}], "thresholds": [{"bond dissociation energy at 0 K": "Hf(NMe2)(OH)3 → Hf(OH)3 + NMe2", "eV": {"ωB97M-V": 3.97, "PBE0-D3(BJ)": 3.81, "r²SCAN-D4": 3.73, "B2GP-PLYP-D3(BJ)": 4.03, "CCSD(T)": 3.99}, "agreement": "They agree on its sign, and span 0.30 eV (8% of ωB97M-V's).", "of_which_eV": {"zero-point": -0.1, "spin–orbit": 0.05}}, {"dissociative ionisation": "e⁻ + Hf(NMe2)(OH)3 → Hf(OH)3⁺ + NMe2 + 2 e⁻", "eV": {"ωB97M-V": 10.35, "PBE0-D3(BJ)": 10.23, "r²SCAN-D4": 10.18, "B2GP-PLYP-D3(BJ)": 10.45, "CCSD(T)": 10.43}, "agreement": "They agree on its sign, and span 0.27 eV (3% of ωB97M-V's).", "of_which_eV": {"zero-point": -0.03, "spin–orbit": 0.01}, "dissociation_energy_of_Hf(NMe2)(OH)3⁺_into_these_in_ωB97M-V_eV": 2.93}, {"dissociative ionisation": "e⁻ + Hf(NMe2)(OH)3 → Hf(OH)3 + NMe2⁺ (rearranged) + 2 e⁻", "eV": {"ωB97M-V": 9.73, "PBE0-D3(BJ)": 9.7, "r²SCAN-D4": 9.72, "B2GP-PLYP-D3(BJ)": 9.76, "CCSD(T)": 9.72}, "agreement": "They agree on its sign, and span 0.06 eV (1% of ωB97M-V's).", "of_which_eV": {"zero-point": 0.05, "spin–orbit": 0.05}, "dissociation_energy_of_Hf(NMe2)(OH)3⁺_into_these_in_ωB97M-V_eV": 2.31}, {"dissociative attachment": "e⁻ + Hf(NMe2)(OH)3 → Hf(OH)3⁻ + NMe2", "eV": {"ωB97M-V": 3.53, "PBE0-D3(BJ)": 3.39, "r²SCAN-D4": 3.39, "B2GP-PLYP-D3(BJ)": 3.57, "CCSD(T)": 3.45}, "agreement": "They agree on its sign, and span 0.18 eV (5% of ωB97M-V's).", "of_which_eV": {"zero-point": -0.16, "spin–orbit": 0.07}}, {"dissociative attachment": "e⁻ + Hf(NMe2)(OH)3 → Hf(OH)3 + NMe2⁻", "eV": {"ωB97M-V": 3.5, "PBE0-D3(BJ)": 3.41, "r²SCAN-D4": 3.33, "B2GP-PLYP-D3(BJ)": 3.57, "CCSD(T)": 3.48}, "agreement": "They agree on its sign, and span 0.24 eV (7% of ωB97M-V's).", "of_which_eV": {"zero-point": -0.17, "spin–orbit": 0.05}}, {"ion pair": "e⁻ + Hf(NMe2)(OH)3 → Hf(OH)3⁻ + NMe2⁺ (rearranged) + e⁻", "eV": {"ωB97M-V": 9.29, "PBE0-D3(BJ)": 9.28, "r²SCAN-D4": 9.38, "B2GP-PLYP-D3(BJ)": 9.3, "CCSD(T)": 9.18}, "agreement": "They agree on its sign, and span 0.20 eV (2% of ωB97M-V's).", "of_which_eV": {"zero-point": -0.01, "spin–orbit": 0.07}}]}, {"parts": [{"species": "Hf(NMe2)(OH)2", "name": "(dimethylamido)dihydroxohafnium", "spins": {"Hf(NMe2)(OH)2": "doublet", "Hf(NMe2)(OH)2⁺": "singlet", "Hf(NMe2)(OH)2⁻": "singlet"}, "in_ωB97M-V_eV": {"adiabatic ionisation energy": 5.93, "adiabatic electron affinity": 0.34}}, {"species": "OH", "name": "hydroxyl radical", "spins": {"OH": "doublet", "OH⁺": "triplet", "OH⁻": "singlet"}, "in_ωB97M-V_eV": {"adiabatic ionisation energy": 12.98, "adiabatic electron affinity": 1.7}}], "thresholds": [{"bond dissociation energy at 0 K": "Hf(NMe2)(OH)3 → Hf(NMe2)(OH)2 + OH", "eV": {"ωB97M-V": 5.66, "PBE0-D3(BJ)": 5.45, "r²SCAN-D4": 5.46, "B2GP-PLYP-D3(BJ)": 5.65, "CCSD(T)": 5.63}, "agreement": "They agree on its sign, and span 0.21 eV (4% of ωB97M-V's).", "of_which_eV": {"zero-point": -0.08, "spin–orbit": 0.05}}, {"dissociative ionisation": "e⁻ + Hf(NMe2)(OH)3 → Hf(NMe2)(OH)2⁺ + OH + 2 e⁻", "eV": {"ωB97M-V": 11.59, "PBE0-D3(BJ)": 11.42, "r²SCAN-D4": 11.48, "B2GP-PLYP-D3(BJ)": 11.58, "CCSD(T)": 11.61}, "agreement": "They agree on its sign, and span 0.19 eV (2% of ωB97M-V's).", "of_which_eV": {"zero-point": -0.03, "spin–orbit": 0.02}, "dissociation_energy_of_Hf(NMe2)(OH)3⁺_into_these_in_ωB97M-V_eV": 4.17}, {"dissociative ionisation": "e⁻ + Hf(NMe2)(OH)3 → Hf(NMe2)(OH)2 + OH⁺ + 2 e⁻", "eV": {"ωB97M-V": 18.63, "PBE0-D3(BJ)": 18.4, "r²SCAN-D4": 18.46, "B2GP-PLYP-D3(BJ)": 18.58, "CCSD(T)": 18.56}, "agreement": "They agree on its sign, and span 0.23 eV (1% of ωB97M-V's).", "of_which_eV": {"zero-point": -0.12, "spin–orbit": 0.05}, "dissociation_energy_of_Hf(NMe2)(OH)3⁺_into_these_in_ωB97M-V_eV": 11.22}, {"dissociative attachment": "e⁻ + Hf(NMe2)(OH)3 → Hf(NMe2)(OH)2⁻ + OH", "eV": {"ωB97M-V": 5.32, "PBE0-D3(BJ)": 5.13, "r²SCAN-D4": 5.21, "B2GP-PLYP-D3(BJ)": 5.27, "CCSD(T)": 5.16}, "agreement": "They agree on its sign, and span 0.19 eV (4% of ωB97M-V's).", "of_which_eV": {"zero-point": -0.15, "spin–orbit": 0.07}}, {"dissociative attachment": "e⁻ + Hf(NMe2)(OH)3 → Hf(NMe2)(OH)2 + OH⁻", "eV": {"ωB97M-V": 3.95, "PBE0-D3(BJ)": 3.87, "r²SCAN-D4": 3.85, "B2GP-PLYP-D3(BJ)": 3.91, "CCSD(T)": 3.85}, "agreement": "They agree on its sign, and span 0.10 eV (3% of ωB97M-V's).", "of_which_eV": {"zero-point": -0.08, "spin–orbit": 0.05}}, {"ion pair": "e⁻ + Hf(NMe2)(OH)3 → Hf(NMe2)(OH)2⁺ + OH⁻ + e⁻", "eV": {"ωB97M-V": 9.89, "PBE0-D3(BJ)": 9.84, "r²SCAN-D4": 9.87, "B2GP-PLYP-D3(BJ)": 9.84, "CCSD(T)": 9.83}, "agreement": "They agree on its sign, and span 0.06 eV (1% of ωB97M-V's).", "of_which_eV": {"zero-point": -0.02, "spin–orbit": 0.02}}]}], "notes": ["In ωB97M-V the lowest dissociative ionisation here is e⁻ + Hf(NMe2)(OH)3 → Hf(OH)3 + NMe2⁺ (rearranged) + 2 e⁻, at 9.73 eV. It's the lowest in the other methods too.", "Of the thresholds given, the lowest whose ion keeps its own bonds is e⁻ + Hf(NMe2)(OH)3 → Hf(OH)3⁺ + NMe2 + 2 e⁻, at 10.35 eV.", "In ωB97M-V the lowest dissociative attachment here is e⁻ + Hf(NMe2)(OH)3 → Hf(OH)3 + NMe2⁻, at 3.50 eV. Another is lower in PBE0-D3(BJ) and CCSD(T)."]}, "structures": [{"species": "Hf(NMe2)(OH)3", "spin": "singlet", "in_ωB97X-D3(BJ)": {"parts": [{"part": "Hf", "count": 1, "Hirshfeld_charge_e": 0.83}, {"part": "NMe2", "count": 1, "distances_Å": {"Hf–N": 2.036}, "Hirshfeld_charge_e": -0.16}, {"part": "OH", "count": 3, "distances_Å": {"Hf–O": 1.941}, "Hirshfeld_charge_e": -0.22}], "angles_degrees": {"N–Hf–O": [106, 107, 110], "O–Hf–O": [109, 115]}, "zero_point_energy_eV": 3.215, "atoms_Å": "Hf 0.000 0.000 0.000; C -1.243 -2.604 -1.044; N -1.152 -1.677 0.067; C -1.986 -2.056 1.190; H -0.939 -3.628 -0.748; H -0.580 -2.290 -1.867; H -2.274 -2.668 -1.446; H -1.871 -1.338 2.018; H -3.060 -2.087 0.915; H -1.716 -3.058 1.579; O 0.402 0.458 1.843; H 0.713 0.936 2.608; O 1.543 -0.430 -1.099; H 2.334 -0.332 -1.623; O -0.979 1.465 -0.833; H -1.749 1.861 -1.234"}}, {"species": "Hf(NMe2)(OH)3⁺", "spin": "doublet", "⟨S²⟩_in_ωB97M-V": 0.75, "starts_relaxed": {"by the learned potential": 36, "by DFT": 3}, "in_ωB97X-D3(BJ)": {"parts": [{"part": "Hf", "count": 1, "Hirshfeld_charge_e": 0.97, "Hirshfeld_spin": 0.03}, {"part": "NMe2", "count": 1, "distances_Å": {"Hf–N": 2.237}, "Hirshfeld_charge_e": 0.48, "Hirshfeld_spin": 0.95}, {"part": "OH", "count": 3, "distances_Å": {"Hf–O": 1.903}, "Hirshfeld_charge_e": -0.15, "Hirshfeld_spin": 0.0}], "angles_degrees": {"N–Hf–O": [102, 103], "O–Hf–O": [115, 116]}, "zero_point_energy_eV": 3.24, "atoms_Å": "Hf 0.000 0.000 0.000; C -1.340 -2.595 -1.287; N -1.195 -1.891 -0.038; C -1.861 -2.469 1.101; H -0.766 -3.540 -1.229; H -0.958 -1.998 -2.126; H -2.397 -2.862 -1.460; H -1.539 -1.985 2.031; H -2.953 -2.325 0.978; H -1.682 -3.557 1.143; O 0.029 0.462 1.846; H 0.155 0.862 2.708; O 1.654 -0.568 -0.748; H 2.547 -0.682 -1.076; O -1.034 1.133 -1.124; H -1.435 1.833 -1.641"}}], "run_times": ["ωB97X-D3(BJ) relaxations of a neutral species, with its vibrations, and its single points in four functionals and with spin–orbit coupling, and its ions at that structure, its Hartree–Fock orbitals and its dipole in small fields, in PySCF, 2 runs (14 to 16 atoms): 718 to 848 s each on 8 vCPUs (AMD EPYC).", "CCSD(T) in a quadruple-zeta basis, in PySCF, 3 runs (16 atoms): 926 to 4,666 s each on 32 vCPUs (Intel Xeon).", "search over the ions' shapes, conformers and spins, with the learned potential OrbMol-v2, 4 runs (7 to 16 atoms): 44 to 109 s each on 4 vCPUs (AMD EPYC).", "ωB97X-D3(BJ) relaxations of a cation, with its vibrations, and its single points in four functionals and with spin–orbit coupling, in PySCF, 2 runs (14 to 16 atoms): 643 to 973 s each on 8 vCPUs (AMD EPYC).", "ωB97X-D3(BJ) relaxations of an anion, in PySCF (16 atoms): 735 s on 8 vCPUs (AMD EPYC).", "ωB97X-D3(BJ) relaxations of a neutral species, with its vibrations, and its single points in four functionals and with spin–orbit coupling, and its ions at that structure, its Hartree–Fock orbitals and its dipole in small fields, in PySCF, 3 runs (2 to 9 atoms): 21 to 552 s each on 4 vCPUs (AMD EPYC, Intel Xeon).", "CCSD(T) in a quadruple-zeta basis, in PySCF, 12 runs (7 to 14 atoms): 111 to 4,245 s each on 16 vCPUs (AMD EPYC, Intel Xeon).", "ωB97X-D3(BJ) relaxations of a cation, with its vibrations, and its single points in four functionals and with spin–orbit coupling, in PySCF, 3 runs (2 to 9 atoms): 16 to 349 s each on 4 vCPUs (AMD EPYC, Intel Xeon).", "ωB97X-D3(BJ) relaxations of an anion, with its vibrations, and its single points in four functionals and with spin–orbit coupling, in PySCF, 3 runs (2 to 9 atoms): 16 to 767 s each on 4 vCPUs (AMD EPYC).", "CCSD(T) in a quadruple-zeta basis, in PySCF, 6 runs (2 to 9 atoms): 8 to 250 s each on 4 vCPUs (AMD EPYC, Intel Xeon).", "ωB97X-D3(BJ) relaxations of an anion, with its vibrations, and its single points in four functionals and with spin–orbit coupling, in PySCF (14 atoms): 926 s on 8 vCPUs (AMD EPYC)."]}